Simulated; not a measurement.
{"formula": "KNiPO4·H2O", "space_group": "Pmn2_1", "property": "relaxed structure and formation energy", "method": {"name": "r²SCAN+U (U = 2.4 eV on Ni)", "program": "dft", "known_error": "On oxides and halides with a U in our tests, it missed measured formation enthalpies by 0.03 eV per atom and volumes by 1% on average. Its competing phases and elements may have used any of our builds. Put on one zero, their energies agreed within 0.13 meV per atom in nine of ten, but about one magnetic run in fifty ended in another state."}, "notes": ["A learned potential took the relaxation's first steps, and DFT finished it. No distortion of lower symmetry was looked for, except any that an order of spins or orbitals brings, so the crystal may be unstable against one.", "The hull is built from a list of measured and predicted phases of these elements, in the same method. Most of those were relaxed by a learned potential and then loosely by DFT, which in a few left the potential's cell as it was.", "The energies of the metals with a U, and of O₂, F₂ and Cl₂, each have a shift that is fitted to measured formation enthalpies.", "The formation energy leaves out zero-point energy, which matters with so much hydrogen.", "A label such as O1 counts that element's sites, in the structure's order.", "The formation energy is relative to bcc K, Ni's fitted energy, H₂ molecules, black P (measured enthalpies usually start from red P or else from white P, which lies higher) and O₂'s fitted energy.", "Our list of phases has no other structure of this formula, so none was compared.", "Its gap is called direct or indirect in the zone of the magnetic cell, which is twice as large as the crystal's primitive cell and folds its bands.", "In our tests on oxides of divalent Mn or Ni, the gap in r²SCAN with a U was mostly too narrow, by up to 1.8 eV.", "r²SCAN+U can choose the wrong magnetic order, or give one to a crystal that really has none."], "caution": "Some of these results are doubtful; see the notes after them.", "structure": {"cell": {"a": 5.544, "b": 8.208, "c": 4.723}, "sites": [["K", "2a", 0, 0.0459, 0], ["Ni", "2a", 0, 0.4837, 0.1341], ["H", "4b", 0.1403, 0.308, 0.5515], ["P", "2a", 0, 0.7104, 0.5596], ["O", "2a", 0, 0.2911, 0.4296], ["O", "2a", 0, 0.6814, 0.8792], ["O", "2a", 0, 0.8916, 0.4966], ["O", "4b", 0.2221, 0.6243, 0.4155]], "relaxed_in": "r²SCAN+U (U = 2.4 eV on Ni)", "before_relaxation": {"source": "a calculated one from the Materials Project", "space_group": "Pmn2_1", "cell": {"a": 5.61, "b": 8.361, "c": 4.771}, "sites": [["K", "2a", 0, 0.0426, 0], ["Ni", "2a", 0, 0.4827, 0.1259], ["H", "4b", 0.1404, 0.3091, 0.5451], ["P", "2a", 0, 0.7086, 0.5526], ["O", "2a", 0, 0.2922, 0.4229], ["O", "2a", 0, 0.6783, 0.8712], ["O", "2a", 0, 0.8887, 0.4943], ["O", "4b", 0.2215, 0.6241, 0.407]]}}, "values": {"formation_energy_eV_per_atom": -1.905, "energy_above_hull_meV_per_atom": 0, "band_gap_eV": 4.26, "gap_is_direct": false, "least_direct_gap_eV": 4.28, "density_g_per_cm3": 3.26, "volume_Å3_per_atom": 10.75, "magnetic_order": "antiferromagnetic", "kind_of_order_is_decided_in_this_method": true, "net_moment_μB_per_formula_unit": 0.0, "dimensions_of_bonding": 3, "is_polar": true, "nearest_neighbours_Å": {"H–O": 0.98, "P–O": 1.52, "Ni–O": 2.02, "K–O": 2.67}, "neighbours": {"K": "9 O at 2.67 to 3.36 Å [4 more O at 3.93 to 3.99 Å]", "Ni": "6 O at 2.02 to 2.15 Å [NiO₆ octahedron, angles 70 to 97°]", "H": "1 O at 0.98 Å, facing 1 O at 1.96 Å (O–H···O 150°)", "P": "4 O (1 at 1.52, 1 at 1.53 and 2 at 1.57 Å)", "O1": "2 H at 0.98 Å (105° apart), 1 Ni at 2.11 Å and 2 K at 2.86 and 3.36 Å", "O2": "1 P at 1.53 Å, 1 Ni at 2.02 Å (P–O–Ni 136°) and 1 K at 3.05 Å", "O3": "1 P at 1.52 Å and 4 K (1 at 2.67, 1 at 2.69 and 2 at 2.82 Å)", "O4": "1 P at 1.57 Å, 2 Ni at 2.06 and 2.15 Å and 1 K at 3.14 Å"}, "shortest_distances_of_other_pairs_Å": {"K–P": 3.43, "K–Ni": 3.65, "Ni–Ni": 3.65, "K–K": 3.72}, "lowest_mixture_of_other_formulas": [{"formula": "KNiPO4", "space_group": "R-3", "share_of_atoms": 0.56, "formation_energy_eV_per_atom": -2.231, "structure_is_from": "OQMD"}, {"formula": "Ni3(PO4)2·8H2O", "space_group": "C2/m", "share_of_atoms": 0.247, "formation_energy_eV_per_atom": -1.436, "structure_is_from": "the Materials Project"}, {"formula": "K3PO4·7H2O", "space_group": "P2_1", "share_of_atoms": 0.193, "formation_energy_eV_per_atom": -1.495}], "energy_above_that_mixture_meV_per_atom": -12}, "notes_on_the_results": {"notes": ["In a separate calculation of its elastic constants at 0 K, a strain lowered the structure's energy, so it came out mechanically unstable. These values are for it undistorted.", "Through its 6 O, Ni shares an edge with 1 P, and corners with 4 Ni (Ni–O–Ni 121°) and 3 P. Through its 4 O, P shares an edge with 1 Ni, and corners with 3 Ni. That count leaves out K.", "The KNiPO₄ in the mixture lies 28 meV per atom below a measured form, which is in space group Pna2_1 (COD 1530305).", "The relaxed crystal is itself among the listed phases, one from the Materials Project, and the Materials Project or the COD lists a sample in its space group.", "Occupations of the d shells' natural orbitals, out of 1 for each spin, with U = 2.4 eV on Ni: Ni, majority 1.00 × 5 and minority 1.00 × 3, 0.13 × 2."]}, "run_times": {"relaxation_and_ground_state": ["r²SCAN+U single point, 8 runs (20 atoms): from 12 s (48 k-points, light settings) to 24 s (48 k-points, spin-polarised) on 4 vCPUs (AMD EPYC), summing to 2.4 min.", "r²SCAN+U single point, 13 runs (spin-polarised): from 12 s (40 atoms, 32 k-points, light settings) to 41 s (20 atoms, 180 k-points) on 16 vCPUs, summing to 4.8 min.", "r²SCAN+U relaxation (20 atoms, 48 k-points, spin-polarised, 7 steps): 15 s on 16 vCPUs (AMD EPYC).", "r²SCAN+U single point with band energies, 3 runs (40 atoms, 96 k-points, spin-polarised): from 52 s (bands at 15 k-points) to 82 s (bands at 73 k-points) on 16 vCPUs (AMD EPYC), summing to 3.4 min.", "Together these used 2.4 vCPU-hours."]}}